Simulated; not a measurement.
{"material": "W₂B on O-terminated diamond(001)", "family": "contacts to diamond", "design": {"semiconductor": "diamond", "face": "(001)", "contact": "W2B", "termination": "O"}, "name": "W₂B on O-terminated diamond(001)", "semiconductor": "diamond", "semiconductor_face": "(001)", "contact": "W2B", "contact_structure": "relaxed from COD 1511333", "contact_space_group": "I4/mcm", "spin": "none, so any magnetic order is left out", "terminating_element": "O", "segregated_element": null, "method": "Periodic cells of alternating semiconductor and contact, each with two interfaces and its own orientation of the contact, which takes the strain. The learned potential PET-MAD chose each cell's endings and arrangement. Our DFT code then relaxed all but the semiconductor's middle in r²SCAN (PAW, 480 eV). A barrier joins r²SCAN's Fermi level to the bulk's HSE06 band edges through the electrostatic potential in that middle, with spin–orbit coupling in the valence edge. It and the interface energy are means of the cell's two interfaces. The interface energy is against the bulk semiconductor and the strained contact, whose strain energy is the learned potential's, at the chemical potentials given, which are in the middle of any range that is left free, and against the pure element for any added atoms. That with no reservoir has each cell at the potentials that favour it least, of those that the two crystals allow. A relaxation has settled once its forces are under 0.12 eV/Å and the next step promises under 0.03 eV, or once they are under 0.35 eV/Å and two steps have gained under 0.03 eV.", "check_against_measurements": {"summary": "This method failed its comparison with measurements on such contacts. Against published hole barriers of 38 contacts on bare or terminated diamond, it was 0.62 eV off (root mean square), and 0.31 eV too high on average. The difference between two contacts or terminations was 0.66 eV off, which ties with the 0.67 eV of predicting none. Compounds and interface energies are unchecked. That comparison came before terminated faces were made to keep their order, and a rerun of most of those cases was no better. The calculated gap is 5.30 eV, against a measured 5.47 (as quoted by Baumann and Nemanich, Journal of Applied Physics 83, 2072, 1998). So these values are this method's, and aren't known to be a real contact's.", "properties": {}}, "notes": ["with one cell, the barrier is that of the arrangement found, and another search could give a different one", "the interface energy includes the added atoms' binding, against their own gas or crystal, so it can be negative", "every interface is clean and at 0 K; the search lets the outer 3 to 4 Å of each crystal mix, which for a reactive metal can take up most or all of the contact, as that may be only 11 Å thick", "the search is short and can miss the lowest arrangement, and the barriers have no image lowering or band bending", "the k-mesh is shifted to leave out the zone's centre, so states at a band's very edge aren't sampled; a negative barrier means that the Fermi level lies in the band, and its size is rough", "VASP supplied the band edges' small steps from the k-mesh to the true extrema, and the spin–orbit shift", "each face has one terminating atom for each of its outer atoms, and the search favoured arrangements that keep that layer on it under the contact"], "electron_barrier_eV": 2.74, "hole_barrier_eV": 2.55, "hse06_band_gap_eV": 5.3, "interface_energy_J_per_m2": -1.38, "interface_energy_with_no_reservoir_J_per_m2": -1.22, "values_are": "means over the cells", "cells_without_a_result": 0, "barrier_standard_error_eV": 0.52, "barrier_standard_error_is": "from the 0.52 eV by which such a contact's cells usually scatter", "chemical_potentials_against_the_elements_eV": {"C": 0.0, "W": -0.2, "B": -0.4}, "cells": [{"contact_face": "(110)", "contact_strains_percent": [5.8, -3.9], "area_angstrom2": 38.0, "formula": "C120B12O12W28", "electron_barrier_eV": 2.74, "hole_barrier_eV": 2.55, "interface_energy_J_per_m2": -1.38, "k_mesh": [6, 4, 1], "largest_force_eV_per_angstrom": 0.284, "relaxation_settled": true, "thickest_mixed_layer_angstrom": 0.0, "contact_atoms": 40, "contact_atoms_over_3.6_angstrom_from_the_semiconductors": 32, "structure_from_the_learned_potential": {"lattice_angstrom": [[5.035, 0.0, 0.0], [0.0, 7.553, 0.0], [-1.107, -3.733, 34.12]], "species": ["W", "W", "B", "B", "B", "B", "W", "W", "W", "W", "W", "W", "O", "O", "O", "O", "O", "O", "C", "C", "C", "C", "C", "C", "C", "C", "C", "C", "C", "C", "C", "C", "C", "C", "C", "C", "C", "C", "C", "C", "C", "C", "C", "C", "C", "C", "C", "C", "C", "C", "C", "C", "C", "C", "C", "C", "C", "C", "C", "C", "C", "C", "C", "C", "C", "C", "C", "C", "C", "C", "C", "C", "C", "C", "C", "C", "C", "C", "C", "C", "C", "C", "C", "C", "C", "C", "C", "C", "C", "C", "C", "C", "C", "C", "C", "C", "C", "C", "C", "C", "C", "C", "C", "C", "C", "C", "C", "C", "C", "C", "C", "C", "C", "C", "C", "C", "C", "C", "C", "C", "C", "C", "C", "C", "C", "C", "C", "C", "C", "C", "C", "C", "C", "C", "C", "C", "C", "C", "O", "O", "O", "O", "O", "O", "W", "W", "W", "W", "W", "W", "B", "B", "B", "B", "W", "W", "W", "W", "W", "W", "W", "W", "B", "B", "B", "B", "W", "W", "W", "W", "W", "W"], "cartesian_positions_angstrom": [[4.956, 1.232, -14.216], [2.437, 4.999, -14.182], [1.085, 6.945, -13.594], [3.787, 6.952, -13.589], [0.974, 3.118, -13.586], [3.899, 3.112, -13.574], [4.953, 5.049, -12.976], [2.433, 1.26, -12.943], [2.423, 3.686, -11.785], [2.429, 6.353, -11.769], [4.956, 7.427, -11.539], [4.953, 2.614, -11.535], [3.696, 3.693, -10.203], [3.706, 6.354, -10.192], [1.218, 3.644, -10.161], [1.216, 6.414, -10.15], [4.713, 1.249, -9.843], [2.438, 1.252, -9.6], [3.731, 1.252, -8.872], [3.33, 3.742, -8.861], [3.325, 6.319, -8.853], [1.668, 3.745, -8.848], [1.668, 6.328, -8.838], [1.475, 1.26, -8.693], [3.69, 5.03, -8.057], [1.321, 5.034, -8.049], [3.737, 2.513, -8.011], [3.731, -0.004, -8.004], [1.289, -0.007, -7.984], [1.293, 2.525, -7.985], [5.035, 5.033, -7.209], [5.033, 2.541, -7.15], [5.031, 7.53, -7.143], [2.51, 5.032, -7.066], [2.53, 2.498, -7.044], [2.528, 0.023, -7.04], [5.035, 3.783, -6.261], [5.033, 6.286, -6.258], [5.033, 1.26, -6.246], [2.513, 6.288, -6.198], [2.517, 3.778, -6.192], [2.523, 1.262, -6.18], [1.251, 3.776, -5.336], [1.252, 6.29, -5.337], [3.78, 6.297, -5.345], [3.786, 3.782, -5.341], [3.786, 1.258, -5.331], [1.25, 1.26, -5.33], [3.789, 0.001, -4.444], [1.251, 5.034, -4.449], [1.247, 7.55, -4.448], [3.785, 5.041, -4.45], [1.249, 2.518, -4.443], [3.786, 2.518, -4.446], [2.518, 0.0, -3.561], [2.518, 2.518, -3.561], [2.518, 5.036, -3.561], [0.0, 0.0, -3.561], [0.0, 2.518, -3.561], [0.0, 5.036, -3.561], [2.518, 1.259, -2.67], [2.518, 3.777, -2.67], [2.518, 6.294, -2.67], [0.0, 1.259, -2.67], [0.0, 3.777, -2.67], [5.036, 6.294, -2.67], [3.777, 6.294, -1.78], [3.777, 1.259, -1.78], [3.777, 3.777, -1.78], [1.259, 6.294, -1.78], [1.259, 1.259, -1.78], [1.259, 3.777, -1.78], [3.777, 7.553, -0.89], [3.777, 2.518, -0.89], [3.777, 5.036, -0.89], [1.259, 7.553, -0.89], [1.259, 2.518, -0.89], [1.259, 5.036, -0.89], [0.0, 5.036, 0.0], [0.0, 0.0, 0.0], [0.0, 2.518, 0.0], [2.518, 5.036, 0.0], [2.518, 0.0, 0.0], [2.518, 2.518, 0.0], [0.0, 6.294, 0.89], [0.0, 1.259, 0.89], [0.0, 3.777, 0.89], [2.518, 6.294, 0.89], [2.518, 1.259, 0.89], [2.518, 3.777, 0.89], [1.259, 3.777, 1.78], [1.259, 6.294, 1.78], [1.259, 1.259, 1.78], [3.777, 3.777, 1.78], [3.777, 6.294, 1.78], [3.777, 1.259, 1.78], [1.259, 5.036, 2.67], [1.259, 7.553, 2.67], [1.259, 2.518, 2.67], [3.777, 5.036, 2.67], [3.777, 7.553, 2.67], [3.777, 2.518, 2.67], [2.518, 2.518, 3.561], [2.518, 5.036, 3.561], [2.518, 0.0, 3.561], [5.036, 2.518, 3.561], [5.036, 5.036, 3.561], [5.036, 0.0, 3.561], [5.027, 1.258, 4.442], [2.513, 1.256, 4.446], [2.518, 6.29, 4.453], [-0.001, 6.292, 4.456], [5.038, 3.78, 4.45], [2.522, 3.782, 4.455], [1.25, 1.274, 5.326], [3.775, 1.244, 5.328], [3.776, 6.299, 5.349], [1.261, 3.775, 5.338], [1.258, 6.28, 5.346], [3.786, 3.793, 5.345], [1.241, 0.025, 6.178], [3.783, 2.487, 6.18], [1.25, 2.554, 6.243], [3.773, 7.53, 6.254], [3.78, 5.096, 6.258], [1.259, 4.974, 6.254], [2.484, 7.556, 7.104], [2.579, 2.52, 7.1], [4.996, 2.516, 7.115], [0.028, 7.553, 7.129], [0.006, 5.044, 7.167], [2.521, 5.042, 7.17], [2.321, 1.266, 7.824], [2.11, 6.324, 7.971], [4.636, 3.765, 7.969], [0.429, 6.317, 7.984], [2.951, 3.761, 7.976], [0.025, 1.264, 7.995], [1.347, 1.311, 8.712], [4.101, 1.244, 8.982], [2.548, 6.433, 9.285], [5.03, 3.668, 9.292], [2.618, 3.594, 9.302], [0.069, 6.372, 9.32], [3.857, 7.441, 10.672], [3.854, 2.658, 10.733], [1.319, 3.739, 10.832], [1.334, 6.363, 10.91], [1.33, 1.234, 12.058], [3.846, 4.992, 12.135], [4.887, 6.958, 12.707], [2.802, 6.957, 12.712], [2.509, 3.135, 12.727], [0.15, 3.132, 12.735], [1.327, 5.111, 13.328], [3.845, 1.335, 13.324], [3.846, 3.772, 14.612], [1.328, 7.548, 14.59], [1.332, 2.567, 14.732], [3.848, 6.356, 14.728], [3.848, 1.219, 15.987], [1.33, 4.992, 16.016], [-0.096, 3.177, 16.621], [2.388, 6.953, 16.625], [2.752, 3.177, 16.625], [0.269, 6.953, 16.628], [3.846, 5.131, 17.25], [1.328, 1.358, 17.239], [1.328, 3.778, 18.548], [3.845, 7.555, 18.53], [3.848, 2.572, 18.605], [1.33, 6.358, 18.654]]}, "structure_relaxed_in_r2scan": {"lattice_angstrom": [[5.035, 0.0, 0.0], [0.0, 7.553, 0.0], [-1.05, -3.677, 34.191]], "species": ["W", "W", "B", "B", "B", "B", "W", "W", "W", "W", "W", "W", "O", "O", "O", "O", "O", "O", "C", "C", "C", "C", "C", "C", "C", "C", "C", "C", "C", "C", "C", "C", "C", "C", "C", "C", "C", "C", "C", "C", "C", "C", "C", "C", "C", "C", "C", "C", "C", "C", "C", "C", "C", "C", "C", "C", "C", "C", "C", "C", "C", "C", "C", "C", "C", "C", "C", "C", "C", "C", "C", "C", "C", "C", "C", "C", "C", "C", "C", "C", "C", "C", "C", "C", "C", "C", "C", "C", "C", "C", "C", "C", "C", "C", "C", "C", "C", "C", "C", "C", "C", "C", "C", "C", "C", "C", "C", "C", "C", "C", "C", "C", "C", "C", "C", "C", "C", "C", "C", "C", "C", "C", "C", "C", "C", "C", "C", "C", "C", "C", "C", "C", "C", "C", "C", "C", "C", "C", "O", "O", "O", "O", "O", "O", "W", "W", "W", "W", "W", "W", "B", "B", "B", "B", "W", "W", "W", "W", "W", "W", "W", "W", "B", "B", "B", "B", "W", "W", "W", "W", "W", "W"], "cartesian_positions_angstrom": [[4.913, 1.198, -14.232], [2.392, 4.982, -14.255], [1.156, 6.929, -13.666], [3.63, 6.928, -13.659], [1.001, 3.113, -13.653], [3.782, 3.116, -13.65], [4.916, 5.057, -13.052], [2.39, 1.269, -12.99], [2.372, 3.718, -11.774], [2.37, 6.331, -11.761], [4.912, 7.435, -11.616], [4.908, 2.617, -11.607], [3.674, 3.711, -10.214], [3.675, 6.362, -10.209], [1.188, 3.644, -10.146], [1.188, 6.432, -10.139], [4.65, 1.254, -9.929], [2.434, 1.258, -9.634], [3.701, 1.256, -8.926], [3.315, 3.754, -8.876], [3.315, 6.321, -8.872], [1.672, 3.736, -8.851], [1.669, 6.338, -8.844], [1.429, 1.258, -8.742], [3.686, 5.037, -8.068], [1.327, 5.035, -8.057], [3.726, 2.518, -8.035], [3.724, 0.001, -8.028], [1.3, 0.005, -7.98], [1.302, 2.514, -7.987], [5.032, 5.032, -7.234], [5.029, 2.538, -7.17], [5.027, 7.535, -7.164], [2.514, 5.032, -7.068], [2.528, 2.497, -7.052], [2.525, 0.023, -7.046], [5.029, 3.787, -6.277], [5.027, 6.279, -6.28], [5.027, 1.262, -6.258], [2.524, 6.293, -6.201], [2.524, 3.775, -6.198], [2.521, 1.261, -6.178], [1.25, 3.782, -5.347], [1.248, 6.291, -5.351], [3.787, 6.287, -5.343], [3.787, 3.784, -5.341], [3.786, 1.258, -5.329], [1.246, 1.257, -5.333], [3.786, -0.004, -4.448], [1.249, 5.038, -4.453], [1.249, 7.548, -4.451], [3.787, 5.037, -4.447], [1.248, 2.521, -4.452], [3.787, 2.521, -4.449], [2.518, 0.0, -3.561], [2.518, 2.518, -3.561], [2.518, 5.036, -3.561], [0.0, 0.0, -3.561], [0.0, 2.518, -3.561], [0.0, 5.036, -3.561], [2.518, 1.259, -2.67], [2.518, 3.777, -2.67], [2.518, 6.294, -2.67], [0.0, 1.259, -2.67], [0.0, 3.777, -2.67], [5.036, 6.294, -2.67], [3.777, 6.294, -1.78], [3.777, 1.259, -1.78], [3.777, 3.777, -1.78], [1.259, 6.294, -1.78], [1.259, 1.259, -1.78], [1.259, 3.777, -1.78], [3.777, 7.553, -0.89], [3.777, 2.518, -0.89], [3.777, 5.036, -0.89], [1.259, 7.553, -0.89], [1.259, 2.518, -0.89], [1.259, 5.036, -0.89], [0.0, 5.036, 0.0], [0.0, 0.0, 0.0], [0.0, 2.518, 0.0], [2.518, 5.036, 0.0], [2.518, 0.0, 0.0], [2.518, 2.518, 0.0], [0.0, 6.294, 0.89], [0.0, 1.259, 0.89], [0.0, 3.777, 0.89], [2.518, 6.294, 0.89], [2.518, 1.259, 0.89], [2.518, 3.777, 0.89], [1.259, 3.777, 1.78], [1.259, 6.294, 1.78], [1.259, 1.259, 1.78], [3.777, 3.777, 1.78], [3.777, 6.294, 1.78], [3.777, 1.259, 1.78], [1.259, 5.036, 2.67], [1.259, 7.553, 2.67], [1.259, 2.518, 2.67], [3.777, 5.036, 2.67], [3.777, 7.553, 2.67], [3.777, 2.518, 2.67], [2.518, 2.518, 3.561], [2.518, 5.036, 3.561], [2.518, 0.0, 3.561], [5.036, 2.518, 3.561], [5.036, 5.036, 3.561], [5.036, 0.0, 3.561], [5.035, 1.259, 4.442], [2.52, 1.258, 4.446], [2.517, 6.292, 4.455], [0.002, 6.29, 4.453], [5.036, 3.781, 4.452], [2.522, 3.78, 4.456], [1.256, 1.273, 5.326], [3.783, 1.245, 5.334], [3.78, 6.297, 5.349], [1.258, 3.778, 5.342], [1.256, 6.281, 5.343], [3.784, 3.788, 5.349], [1.248, 0.023, 6.176], [3.788, 2.484, 6.192], [1.254, 2.551, 6.242], [3.781, 7.533, 6.26], [3.785, 5.093, 6.264], [1.263, 4.98, 6.258], [2.479, 7.557, 7.1], [2.569, 2.517, 7.099], [5.004, 2.518, 7.131], [0.043, 7.554, 7.14], [0.014, 5.038, 7.18], [2.525, 5.038, 7.182], [2.362, 1.264, 7.85], [2.115, 6.328, 7.968], [4.648, 3.764, 7.979], [0.444, 6.316, 7.989], [2.954, 3.748, 7.981], [0.054, 1.263, 8.03], [1.342, 1.301, 8.719], [4.146, 1.246, 9.035], [2.566, 6.43, 9.269], [5.037, 3.677, 9.292], [2.617, 3.575, 9.294], [0.078, 6.358, 9.32], [3.882, 7.459, 10.719], [3.869, 2.637, 10.756], [1.341, 3.742, 10.838], [1.367, 6.345, 10.89], [1.351, 1.228, 12.108], [3.86, 4.998, 12.17], [4.96, 6.955, 12.763], [2.773, 6.959, 12.765], [2.531, 3.147, 12.767], [0.163, 3.147, 12.772], [1.346, 5.103, 13.362], [3.865, 1.345, 13.348], [3.862, 3.797, 14.652], [1.344, 7.574, 14.637], [1.346, 2.591, 14.74], [3.864, 6.376, 14.762], [3.861, 1.267, 15.999], [1.346, 5.04, 16.033], [-0.015, 3.202, 16.651], [2.493, 6.978, 16.651], [2.704, 3.203, 16.651], [0.196, 6.98, 16.654], [3.863, 5.134, 17.305], [1.344, 1.362, 17.272], [1.346, 3.809, 18.573], [3.86, 7.58, 18.557], [3.862, 2.607, 18.637], [1.345, 6.381, 18.654]]}}], "notes_on_the_results": {"notes": ["the search could add or remove atoms at the chemical potentials given, as if from a reservoir, and the interface energy includes what that gained; had the two crystals been their only source, with pure elements left over, the same cells would give −1.22 J/m², or less if those elements reacted in turn"]}, "run_times": ["structure search with the learned potential PET-MAD, 2 runs (147 to 172 atoms): 1,410 to 1,468 s each on 16 vCPUs (AMD EPYC).", "r²SCAN relaxation in our DFT code (172 atoms): 379 s on 16 vCPUs (AMD EPYC).", "r²SCAN single point in our DFT code (172 atoms): 574 s on 16 vCPUs (AMD EPYC)."]}